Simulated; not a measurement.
{"formula": "K2SiS3", "space_group": "P-1", "property": "electric field gradients and quadrupole couplings", "method": {"name": "r²SCAN+rVV10", "program": "dft", "known_error": "In our tests on 74 crystals, 83 quadrupole couplings of various elements lay typically 10% from the measured ones, and within 25% four times in five, though small ones can be far off."}, "notes": ["The gradients are for atoms at rest. Vzz is the tensor's principal value of largest size. A coupling is the size of eQVzz/h, for the isotope's tabulated quadrupole moment Q (Stone, IAEA, INDC(NDS)-0833, 2021). A site's number counts its element's sites in the structure's order.", "The remaining notes are on the crystal's structure and ground state.", "The gap in r²SCAN+rVV10 is typically 20 to 30% too narrow, by our tests."], "structure": {"cell": {"a": 6.595, "b": 7.096, "c": 8.107, "alpha": 73.75, "beta": 69.21, "gamma": 65.06}, "sites": [["K", "2i", 0.085, 0.2018, 0.1339], ["K", "2i", 0.3345, 0.5603, 0.3093], ["Si", "2i", 0.3712, 0.0562, 0.6827], ["S", "2i", 0.1788, 0.3669, 0.7209], ["S", "2i", 0.2771, 0.9704, 0.486], ["S", "2i", 0.3794, 0.8271, 0.907]], "relaxed_in": "r²SCAN+rVV10", "starting_structure": "a guess, made by putting other elements into another crystal's structure, and relaxing or resizing it with learned potentials"}, "values": {"sites": {"K1": {"Vzz_1e21_V_per_m2": 1.35, "asymmetry": 0.47, "Vzz_axis": "at 50° to its shortest bond (to S)", "isotope": "39K", "quadrupole_coupling_size_MHz": 1.97, "highest_NQR_line_MHz": 1.02}, "K2": {"Vzz_1e21_V_per_m2": 1.09, "asymmetry": 0.72, "Vzz_axis": "at 42° to its shortest bond (to S)", "isotope": "39K", "quadrupole_coupling_size_MHz": 1.59, "highest_NQR_line_MHz": 0.862}, "Si": {"Vzz_1e21_V_per_m2": -3.58, "asymmetry": 0.76}, "S1": {"Vzz_1e21_V_per_m2": 11.6, "asymmetry": 0.21, "isotope": "33S", "quadrupole_coupling_size_MHz": 19.4, "highest_NQR_line_MHz": 9.79}, "S2": {"Vzz_1e21_V_per_m2": -11.7, "asymmetry": 0.58, "isotope": "33S", "quadrupole_coupling_size_MHz": 19.6, "highest_NQR_line_MHz": 10.3}, "S3": {"Vzz_1e21_V_per_m2": 11.8, "asymmetry": 0.15, "isotope": "33S", "quadrupole_coupling_size_MHz": 19.9, "highest_NQR_line_MHz": 9.96}}}, "ground_state": {"method": "r²SCAN+rVV10", "program": "dft", "energy_above_hull_meV_per_atom": 0, "magnetic_order": "none"}, "run_times": {"this_property": ["r²SCAN+rVV10 single point with electric field gradients (12 atoms, 120 k-points): 10 s on 16 vCPUs (Intel Xeon)."]}}